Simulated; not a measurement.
{"formula": "ThO2", "space_group": "Fm-3m", "property": "the gap's shift by zero-point motion and by warming, and its slope", "method": {"name": "the gap with temperature, starting from the crystal as relaxed in r²SCAN", "program": "VASP 6.6.1; our DFT code; the learned potential PET-MAD; the learned potential PET-OMat", "settings": {"functional": "r2SCAN"}, "run_in": "r²SCAN", "by_quantity": ["band gap: r²SCAN's gap plus its shift to 300 K, by r²SCAN's harmonic phonons, and in part a learned potential's expansion of a structure that it relaxed and DFT didn't", "slope of the gap with temperature, zero-point shift of the gap: r²SCAN's harmonic phonons, and in part a learned potential's expansion of a structure that it relaxed and DFT didn't"], "in_general": "Second-order perturbation theory (Allen, Heine and Cardona, non-adiabatic) shifts the ground state's band edges by PBEsol's or r²SCAN's harmonic phonons, corrected for long polar waves. Thermal expansion comes from a learned potential, which relaxes the crystal itself, and its effect from the ground state's method. Anharmonicity, spin–orbit coupling and excitons are omitted. PBE's zero-point shifts mostly lie within 25% of measured ones (Miglio and others, 2020), and slopes are usually too gentle. A run that names no functional takes r²SCAN where the tool allows that for the crystal, and otherwise PBEsol. In our tests on 15 crystals, r²SCAN's zero-point shifts were 40% over measured ones at the median. PBEsol's shifts are ABINIT's or Quantum ESPRESSO 7.5's, with our own pseudopotentials. r²SCAN's are VASP's, from displaced supercells. Our scripts join the sums and work out α, the expansion, supercells' force constants and, outside ABINIT, the longest waves.", "caveats": ["r²SCAN puts the empty f bands of Th too low, so its conduction edge may have more f character than the real one, and shift differently."]}, "caution": "Some of these results are doubtful; see the notes after them.", "values": {"zero-point_shift_of_the_gap_with_r²SCAN's_phonons_in_meV": -529, "shift_of_the_gap_at_300_K_from_the_static_crystal's_with_r²SCAN's_phonons_in_meV": -633, "change_of_the_gap_with_temperature_near_300_K_with_r²SCAN's_phonons_in_meV/K": -0.715, "change_of_the_gap_with_temperature_near_300_K_at_a_fixed_lattice_with_r²SCAN's_phonons_in_meV/K": -0.672, "zero-point_shift_of_the_gap_at_a_fixed_lattice_with_r²SCAN's_phonons_in_meV": -520, "shift_of_the_gap_at_300_K_at_a_fixed_lattice_with_r²SCAN's_phonons_in_meV": -616, "band_gap_at_300_K_with_r²SCAN's_phonons_in_eV": 4.28, "Fröhlich_coupling_α_of_the_more_strongly_coupled_carrier_with_r²SCAN's_phonons": 3.7}, "structure": {"cell": {"a": 5.602}, "sites": [["Th", "4a", 0, 0, 0], ["O", "8c", 0.25, 0.25, 0.25]], "relaxed_in": "r²SCAN", "starting_structure": "a measured one from the Crystallography Open Database"}, "notes_on_the_results": {"notes": ["The gap with temperature, by the non-adiabatic theory of Allen, Heine and Cardona in VASP, with r²SCAN's electrons and harmonic phonons in the ground state's own cell. Between the ground state's band edges this calculation has a gap of 4.92 eV.", "At a fixed lattice, zero-point motion moves the valence edge (at a point near k = (0.52, 0.52, 0)) by +201 meV and the conduction edge (at a point near k = (0.66, 0.66, 0)) by −319, and so the gap by −520. At 300 K these are +241, −375 and −616 meV.", "For comparison, the long-range field of polar phonons alone would bind a hole by 195 meV (α = 2.7, with ⟨√m⟩² = 1.3 electron masses), and an electron by 261 meV (α = 3.7, with ⟨√m⟩² = 2.3 electron masses). That is Fröhlich's αħω, with ε∞ = 4.5, ε₀ = 20.4 and a mean polar phonon of 71 meV. The Born charges and ε∞ are by perturbation theory in our DFT code, with r²SCAN.", "The phonons' mean energy is 38 meV. The atoms' root mean square displacements along one axis at 0 and 300 K are, in pm: O 5.5 and 7.4; Th 2.5 and 5.5.", "The thermal expansion is by the quasi-harmonic approximation to first order, in the learned potential PET-MAD, on a structure that the potential relaxed and DFT didn't. Put on the ground state's own cell, it changes the volume by +0.55% at 0 K and +1.00% at 300 K. In r²SCAN that moves the gap by −9 and −16 meV, with a slope of −0.043 meV/K near 300 K. A second learned potential, PET-OMat, gives its own expansion, likewise of a structure that it relaxed, by which the gap in r²SCAN moves by −10 and −19 meV, with a slope of −0.049 meV/K. Such potentials' expansions are typically 10 to 20% off measurement.", "In all, the gap lies −529 meV from the static crystal's at 0 K, and −633 meV at 300 K. Near 300 K it changes by −0.715 meV/K: −0.672 by vibrations and −0.043 by expansion. With r²SCAN's static gap of 4.91 eV, that leaves 4.28 eV at 300 K.", "The phonons were calculated in one supercell, of 48 atoms and with one wave vector for its electrons, and interpolated to a mesh of 30×30×30, with a correction for longer polar waves. Halving that mesh moves the shifts at 0 and 300 K by 2 and 1 meV, and the slope by 0.01 meV/K. The sum's broadening, of 20 meV, makes the polar phonons' part of the slope a tenth or two too steep. r²SCAN puts the empty f bands of Th too low, so its conduction edge may have more f character than the real one, and shift differently. Spin–orbit coupling is left out, which with Th can change an edge and its shift."], "on_the_method": {"caveats": ["A second learned potential, PET-OMat, gives its own expansion, likewise of a structure that it relaxed, by which the gap in r²SCAN moves by −10 and −19 meV, with a slope of −0.049 meV/K. Such potentials' expansions are typically 10 to 20% off measurement."]}}, "run_times": {"this_calculation": ["Our DFT code, r²SCAN single point, 8 runs (3 atoms): from 3 s (6×6×6 k-mesh) to 4 s (1,024 k-points) on 4 vCPUs (AMD EPYC), summing to 31 s.", "Our DFT code, r²SCAN DFPT permittivity and Born charges with their ground state (3 atoms, 6×6×6 k-mesh, further k-points of its own for the field's response): 8 s on 4 vCPUs (Intel Xeon).", "The learned potential PET-MAD, relaxation, and quasi-harmonic phonons in supercells (3-atom unit cell): 41 s on 4 vCPUs (Intel Xeon).", "Our DFT code, r²SCAN single point with band energies, 9 runs (3 atoms, 6×6×6 k-mesh): from 5 s (bands at 36 k-points) to 6 s (bands at 1 k-point) on 4 vCPUs (AMD EPYC), summing to 50 s.", "The learned potential PET-OMat, relaxation, and quasi-harmonic phonons in supercells (3-atom unit cell): 25 s on 4 vCPUs (Intel Xeon)."]}}